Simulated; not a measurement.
{"formula": "Sc5GaS4", "space_group": "I4/m", "property": "plasma frequency and Fermi velocity", "method": {"name": "r²SCAN", "program": "The DFT code and BoltzTraP2 26.3.1", "known_error": "In our tests on 28 metals, its plasma frequencies missed the measured ones by 13% in the median and were mostly too high, most of all in the magnets Fe and FeSn, at 1.7 and 2.6 times the measured."}, "notes": ["BoltzTraP2 interpolated the bands from 168 irreducible k-points. The sums over the Fermi surface are at 300 K, without spin–orbit coupling. The plasma frequency is Drude's, unscreened. All electrons are taken to have one mean free path λ, which isn't calculated. Correlations that make electrons heavier are left out."], "structure": {"cell": {"a": 8.346, "c": 5.277}, "sites": [["Sc", "2a", 0, 0, 0], ["Sc", "8h", 0.2001, 0.4009, 0], ["Ga", "2b", 0, 0, 0.5], ["S", "8h", 0.1, 0.6981, 0]], "relaxed_in": "r²SCAN", "starting_structure": "a calculated one from the Alexandria database"}, "values": {"plasma_frequency_eV": 3.81, "rms_fermi_velocity_1e5_m_per_s": 5.52, "resistivity_times_mean_free_path_1e-16_ohm_m2": 19.2, "lowest_plasma_frequency_eV": 3.57, "highest_plasma_frequency_eV": 4.25, "resistivity_times_mean_free_path_along_best_axis_1e-16_ohm_m2": 15.7, "resistivity_times_mean_free_path_along_worst_axis_1e-16_ohm_m2": 21.6}, "ground_state": {"method": "r²SCAN", "program": "dft", "energy_above_hull_meV_per_atom": 17, "magnetic_order": "none"}, "notes_on_the_results": {"notes": ["The plasma frequency is 3.57 eV in the ab plane and 4.25 along c, with a root mean square of 3.81. On their own k-mesh, these sums have 0.34 states per eV and atom at the Fermi level.", "The resistivity times λ is 21.6 × 10⁻¹⁶ Ω m² in the ab plane and 15.7 along c, with a harmonic mean of 19.2."]}, "run_times": {"this_property": ["r²SCAN single point with band energies (10 atoms, 256 k-points, bands at 60 k-points): 15 s on 4 vCPUs (AMD EPYC).", "r²SCAN single point with band energies, 2 runs (10 atoms, 256 k-points): 10 s (bands at 168 k-points) and 11 s (bands at 320 k-points) on 16 vCPUs (AMD EPYC).", "BoltzTraP2, band interpolation and Boltzmann transport, 2 runs (10 atoms, 7 bands): 5 s (60 irreducible k-points) and 7 s (168 irreducible k-points) on 4 vCPUs (AMD EPYC).", "Together these used 7.4 vCPU-minutes."]}}